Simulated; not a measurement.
{"formula": "Te2O5", "space_group": "P2_1", "property": "surface energy and band edges", "of": {"face": "(0 0 1)", "termination": "O, with Te at 0.86 Å beneath it as cut"}, "method": {"name": "r²SCAN on a slab, with HSE06 for the band edges that are marked so", "program": "dft", "known_error": "In our tests on ten faces, ionisation energies were on average 0.4 eV off in HSE06 and 0.8 in r²SCAN, and up to 1.1 and 1.7 too low (MgO), and seven faces' affinities 0.3 and 0.4 eV off on average, and up to 0.9 and 1.2; the surface energy is untested."}, "notes": ["The band edges are the crystal's own, and leave out the face's states in the gap.", "The cut parts a slightly buckled plane of atoms, and a face that ends in the whole plane can have very different values.", "The cut breaks 7.8 Te–O (2.09 Å) bonds per nm², for the two new faces together.", "The slab is bare and stoichiometric. A learned potential (PET-OMat) chose its cut and starting positions, from which r²SCAN relaxed it, with its middle held. A reconstruction may have been missed.", "The values leave out spin–orbit coupling.", "The remaining notes are on the crystal's structure and ground state.", "The gap in r²SCAN is typically 20 to 30% too narrow, by our tests."], "values": {"surface_energy_J_per_m2": 0.55, "ionisation_energy_eV": 7.65, "electron_affinity_eV": 5.24, "ionisation_energy_hse06_eV": 8.25, "electron_affinity_hse06_eV": 5.09, "gap_at_face_eV": 2.2, "filled_surface_states_above_valence_top_eV": 0.22, "tensile_surface_stress_averaged_over_directions_N_per_m": 0.1, "outer_atoms_move_out_from_slab_middle_A": {"O": 0.0}}, "structure": {"cell": {"a": 5.411, "b": 4.73, "c": 8.028, "beta": 103.82}, "sites": [["Te", "2a", 0.1379, 0, 0.3785], ["Te", "2a", 0.2562, 0.3864, 0.0106], ["O", "2a", 0.0335, 0.6474, 0.0966], ["O", "2a", 0.1222, 0.347, 0.4884], ["O", "2a", 0.1676, 0.5795, 0.7931], ["O", "2a", 0.333, 0.2075, 0.2237], ["O", "2a", 0.4694, 0.1466, 0.9084]], "relaxed_in": "r²SCAN", "starting_structure": "a measured one from the Crystallography Open Database", "slab": {"atoms": 42, "thickness_A": 23.4, "surface_cell": {"a": 4.73, "b": 5.41, "gamma": 90.0}}}, "ground_state": {"method": "r²SCAN", "program": "dft", "energy_above_hull_meV_per_atom": 0, "magnetic_order": "none"}, "run_times": {"this_property": ["The learned potential PET-OMat, first guess at the structure, which DFT may not use (14 atoms): 11 s on 4 vCPUs (AMD EPYC).", "The learned potential PET-OMat, screening and relaxations of candidate slabs, 3 runs (at most 128 atoms): from 1.7 min (1 face) to 9.7 min (15 faces) on 16 vCPUs, summing to 15 min.", "r²SCAN relaxation in a fixed cell, 8 runs (cell with vacuum): from 33 s (28 atoms, 12 k-points, 6 steps) to 18 min (84 atoms, 8 k-points, 8 steps) on 16 vCPUs, summing to 48 min.", "r²SCAN single point, 9 runs: from 11 s (14 atoms, 90 k-points) to 1.8 min (56 atoms, 3 k-points, cell with vacuum) on 4 vCPUs, summing to 5.9 min.", "r²SCAN single point, 6 runs (cell with vacuum): from 15 s (42 atoms, 15 k-points) to 4.3 min (84 atoms, 10 k-points) on 16 vCPUs, summing to 8.2 min.", "r²SCAN single point with band energies, 4 runs (cell with vacuum): from 47 s (42 atoms, 20 k-points, bands at 28 k-points) to 6.5 min (84 atoms, 10 k-points, bands at 18 k-points) on 16 vCPUs (AMD EPYC), summing to 15 min.", "r²SCAN single point with band energies, 2 runs (14 atoms, bands at 1 k-point): 9 s (36 k-points) and 11 s (48 k-points) on 4 vCPUs (AMD EPYC).", "HSE06 single point with band energies (14 atoms, 48 k-points, bands at 2 k-points): 69 s on 16 vCPUs (AMD EPYC).", "HSE06 single point, 4 runs (cell with vacuum): from 2.2 min (28 atoms, 6 k-points) to 51 min (56 atoms, 3 k-points) on 16 vCPUs, summing to 62 min.", "Together these used 40 vCPU-hours.", "These runs were for 4 cuts of its faces together."]}}